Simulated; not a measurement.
{"formula": "Ti3Cr2Si3", "space_group": "P6_3/mcm", "property": "electric field gradients and quadrupole couplings", "method": {"name": "r²SCAN", "program": "dft", "known_error": "In our tests on 74 crystals, none a known magnet or with a U, 83 quadrupole couplings lay typically 10% from the measured ones, but small ones can be far off, and in four salts with nearly degenerate d orbitals Fe's Mössbauer splittings were mostly 1.6 to 3 times too large."}, "notes": ["The gradients are for atoms at rest. Vzz is the tensor's principal value of largest size. A coupling is the size of eQVzz/h, for the isotope's tabulated quadrupole moment Q (Stone, IAEA, INDC(NDS)-0833, 2021).", "The gradients are those of the magnetic state, whose order, uneven filling of the orbitals or slight distortion can give a site a gradient or an asymmetry that the structure's symmetry forbids. Where it makes a site's atoms differ, the largest is given. An NQR line leaves out the hyperfine field of that order, which would split it.", "The remaining notes are on the crystal's structure and ground state.", "r²SCAN can give a metal moments that are too large, or that the real one lacks, and can choose the wrong order."], "caution": "Some of these results are doubtful; see the notes after them.", "structure": {"cell": {"a": 7.237, "c": 4.824}, "sites": [["Ti", "6g", 0.2423, 0, 0.25], ["Cr", "4d", "1/3", "2/3", 0], ["Si", "6g", 0.5965, 0, 0.25]], "relaxed_in": "r²SCAN", "starting_structure": "a guess, made by putting other elements into another crystal's structure, and relaxing or resizing it with learned potentials"}, "values": {"sites": {"Ti": {"Vzz_1e21_V_per_m2": 1.34, "asymmetry": 0.48, "Vzz_axis": "at right angles to c (towards a neighbouring Si)", "isotope": "49Ti", "quadrupole_coupling_size_MHz": 7.99, "highest_NQR_line_MHz": 1.67}, "Cr": {"Vzz_1e21_V_per_m2": -2.2, "asymmetry": 0.0, "isotope": "53Cr", "quadrupole_coupling_size_MHz": 7.98, "highest_NQR_line_MHz": 3.99}, "Si": {"Vzz_1e21_V_per_m2": 2.92, "asymmetry": 0.1}}}, "ground_state": {"method": "r²SCAN", "program": "dft", "energy_above_hull_meV_per_atom": 0, "magnetic_order": "antiferromagnetic"}, "notes_on_the_results": {"notes": ["At Cr and Si, a coarser mesh of k-points may change the gradient by up to a quarter, or by 0.04 × 10²¹ V/m² where it is small."]}, "run_times": {"this_property": ["r²SCAN single point with electric field gradients, 2 runs (16 atoms, spin-polarised): 47 s (490 k-points) and 82 s (1,053 k-points) on 16 vCPUs (AMD EPYC)."]}}